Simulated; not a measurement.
{"formula": "CaMgP2O7", "space_group": "P-1", "property": "point defect", "of": {"defect": "F on O's site", "site": ["O", "2i", 0.3743, 0.1023, 0.6575]}, "method": {"name": "HSE06 supercell at one k-point, with the atoms held where r²SCAN left them after a search in PBEsol, and corrected for its size", "program": "VASP 6.6.1, with our DFT code for the band gap and the permittivities, and pydefect 0.10.1 for the correction"}, "notes": ["Only the nearest neighbours are listed, so longer bonds may be left out.", "The remaining notes are on the crystal's structure and ground state.", "The gap in r²SCAN is typically 20 to 30% too narrow, by our tests."], "caution": "Some of these results are doubtful; see the notes after them.", "values": {"host_band_gap_eV": 7.22, "stable_charges": [1, -1], "transition_levels": [{"charges": "+1/-1", "above_valence_band_eV": 4.7, "below_conduction_band_eV": 2.52}]}, "structure": {"cell": {"a": 6.437, "b": 6.531, "c": 6.622, "alpha": 66.14, "beta": 87.03, "gamma": 82.52}, "sites": [["Ca", "2i", 0.14, 0.2313, 0.3203], ["Mg", "2i", 0.3512, 0.4017, 0.7251], ["P", "2i", 0.142, 0.7307, 0.2493], ["P", "2i", 0.3709, 0.8615, 0.8276], ["O", "2i", 0.029, 0.3949, 0.7828], ["O", "2i", 0.066, 0.8838, 0.3631], ["O", "2i", 0.2195, 0.8947, 0.0169], ["O", "2i", 0.2716, 0.7066, 0.7534], ["O", "2i", 0.3283, 0.5542, 0.3646], ["O", "2i", 0.3743, 0.1023, 0.6575], ["O", "2i", 0.4158, 0.244, 0.063]], "relaxed_in": "r²SCAN", "starting_structure": "a guess, made by putting other elements into another crystal's structure, and relaxing or resizing it with learned potentials"}, "ground_state": {"method": "r²SCAN", "program": "our DFT code", "energy_above_hull_meV_per_atom": 0, "magnetic_order": "none"}, "notes_on_the_results": {"notes": ["Charges from +1 to −1 were calculated, in a supercell of 88 atoms whose images lie 9.5 Å apart. There, at one mean-value k-point, away from Γ, VASP relaxed twelve defect structures with PBEsol, and then, with r²SCAN, the best at each charge that the defect held. A relaxation stops, often at its first step in the second functional, once it is predicted to gain under 4 meV more in the first or 8 meV in the second, and that gain is counted. One that runs out of steps may have up to 50 meV left. The size correction (after Kumagai and Oba) uses a static permittivity of 6.8 to 10.7 by axis. Of three sites it is on the one that is lowest at a charge of +1, by 0.53 and 1.33 eV in PBEsol. Its other charges were started only there, and on another site its levels may differ. Of the seven sites that O has, only three were calculated.", "VASP then ran HSE06 on three of the defect's structures and on the perfect cell, with the atoms held. Those are the states that were stable in r²SCAN or might become so, and the hybrid hasn't tested any other charge. The valence-band top is the perfect cell's highest level, moved by r²SCAN's step from its k-point to the true top, and the gap of 7.2 eV is HSE06's by our DFT code.", "As the Fermi level rises through the gap, the defect's charge goes from +1 to −1. (+1/−1) lies 4.70 eV above the valence-band top and 2.52 eV below the conduction-band bottom. It takes more than one electron at once (negative U), and there the charge 0 lies 0.68 eV higher.", "Counting from the valence-band top, the study from r²SCAN's energies, in the same gap, has (+1/−1) at 4.63 eV.", "At a charge of +1, it has 1 P at 1.58 Å, where O had 1 P at 1.52 Å and 1 Mg at 2.16 Å (of which 1 Mg is now 2.50 Å away). At a charge of −1, it has 1 Mg at 1.91 Å and 1 Ca at 2.19 Å, where O had 1 P at 1.52 Å and 1 Mg at 2.16 Å (of which 1 P is now 2.65 Å away), and lies 0.9 Å off the site.", "HSE06 often makes so wide a gap too narrow, by a few tenths of an eV or, in the widest, by over 2 eV, so levels may lie further from one edge or both than is given, and one just inside the true gap may be missed."], "on_the_method": {"known_error": "Twenty donors' levels were 0.13 eV from measured ones on average, but the eight deeper than 0.1 eV were 0.3 off and the worst 1.2."}}, "run_times": {"this_property": ["Our DFT code, r²SCAN single point (22 atoms, 48 k-points): 14 s on 4 vCPUs (AMD EPYC).", "Our DFT code, HSE06 single point with band energies (22 atoms, 3×3×3 k-mesh, bands at 1 k-point): 82 s on 16 vCPUs (AMD EPYC).", "Our DFT code, r²SCAN single point with band energies (22 atoms, 80 k-points, bands at 4 k-points): 12 s on 16 vCPUs (AMD EPYC).", "Our DFT code, r²SCAN DFPT Γ-point phonons, permittivity and Born charges with their ground state (22 atoms, 48 k-points, further k-points of its own for the field's response): 58 s on 16 vCPUs (AMD EPYC).", "pydefect, finite-size charge corrections, 13 runs: 2 to 3 s each on 4 vCPUs, summing to 32 s.", "Its runs, timed or not, include those on the perfect crystal, and the semilocal search for the defect's structures."]}}